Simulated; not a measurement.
{"fragment": "P2", "formula": "P2", "face": "Ir(111)", "about": "Part of a survey of atoms and small clusters of C, B, Si and P, some with N or O, which a precursor or co-reactant might leave in the thermal atomic layer deposition of Ir on itself. The slab was cut from the crystal at rev-vdW-DF2's lattice (a = 3.859 Å), and is 11.1 Å thick, with its lowest 67% of atoms held. In rev-vdW-DF2's tests of this slab with Cl, CO and an adatom, a finer k-mesh than the energies' moved an energy of adsorption by up to 0.02 eV (1.0%), a wider cell (where the site was the same) by 0.05 eV (2.3%), and more held layers by 0.06 eV (2.9%), where the percentages are of those energies' mean size.", "method": "Plane-wave PAW DFT. rev-vdW-DF2 made the structures and vibrations, from starts that learned potentials proposed, and r²SCAN+rVV10, optB88-vdW and RPBE are single points on those structures. optB88-vdW is close kin to rev-vdW-DF2, so their agreement shows little, and RPBE has no dispersion, so it binds large fragments too weakly. A star marks what is adsorbed. Each fragment is alone in its cell on a clean face, where a film that grows is crowded and rough. Energies are electronic, with no zero-point energy unless they say so. The slab is Ir96, with its lowest 64 atoms held, in a cell of 1.03 nm² by 27.5 Å, with a dipole correction. Its k-mesh is 2×2 shifted for structures and 3×3 shifted for energies, which are extrapolated from a Gaussian smearing of 0.2 eV. Each energy had a search for lower electronic states. rev-vdW-DF2's also tested for a magnet, and the other methods have spin only where it found one. Free molecules and solids were relaxed in rev-vdW-DF2 too, in cells and meshes of their own, and each method has one cutoff for them and the slab. Atoms count as bonded within 1.22 times the sum of their covalent radii plus 0.1 Å, and hollows of different stacking aren't told apart. Wavenumbers are with the slab held still, so by the reduced mass the stretch of a bond to one of its atoms is too low, by up to about half where that atom is much the lighter.", "search": "The learned potential PET-MAD relaxed 40 starts, which were made by docking it at random sites. It then tried 16 changes to the lowest. Another learned potential relaxed 48 more starts. DFT relaxed 2 of the proposed structures.", "known_errors": ["Against 9 binding energies of H, O and small molecules on Ru, Rh and Ir, derived from measurements, the mean absolute error was 0.33 eV (29% of the mean size) in rev-vdW-DF2, 0.49 (43%) in r²SCAN+rVV10, 0.33 (29%) in optB88-vdW and 0.29 (25%) in RPBE. In rev-vdW-DF2, all of them were too strong. RPBE's error is mostly that of NH₃ and two alkanes, which it binds too weakly or not at all. In rev-vdW-DF2, 7 differences between them of over 0.2 eV (0.61 on average) were 25% off, and 100% had the right sign. So rev-vdW-DF2 missed our pass mark (0.2 eV and 25%, with differences under 50% off and 85% right in sign). Trends between faces are barely tested. No measured case had a halogen, a precursor or a large ligand, or was on Mo or a compound.", "No measured case had B, Si, P, a bare cluster or a C–C scission, and the error in an energy of formation grows with each atom.", "A random 75 early fragments were searched again, about three times as hard and from another seed. In rev-vdW-DF2 that found a state over 0.1 eV lower (3% of a mean formation energy) in 6 of them, by at most 0.8 eV. The larger ones among them had had about 50 to 65 starts on PET-MAD, where later ones have 112."], "first_starts_that_became_something_else_on_PET-MAD": {"2 P*": 30}, "formation_energy_eV": {"reaction": "2 PH3(g) → P2* + 3 H2(g)", "rev-vdW-DF2": -3.53, "r²SCAN+rVV10": -3.8, "optB88-vdW": -3.33, "RPBE": -2.69, "range": "1.11 eV, 33% of their mean size (0.47 eV without RPBE)", "signs": "agree"}, "formation_energy_per_atom_eV": {"rev-vdW-DF2": -1.77, "r²SCAN+rVV10": -1.9, "optB88-vdW": -1.66, "RPBE": -1.34}, "in_rev-vdW-DF2": {"bonded": "P to 3 Ir (×2)", "bonds_to_the_slab_Å": {"P1–Ir(s)": [2.24, 2.44, 2.47], "P2–Ir(s)": [2.24, 2.44, 2.46]}, "own_bonds_Å": {"P1–P2": 2.34}, "bader_charge_e": 0.39, "bader_charges_e": {"P1": 0.19, "P2": 0.2}, "work_function_eV": {"clean": 5.75, "with_it": 5.48}, "d_band_centre_of_the_bonded_atoms_when_clean_eV": -2.13, "largest_move_of_a_slab_atom_Å": 0.23, "wavenumbers_cm-1": "93 156 196 331 354 361", "poses_and_their_eV_above_it_on_the_structures_mesh": [["P to 3 Ir (×2)", 0.0], ["P to 3 Ir", 2.45]], "structure_Å": "P1 0.00 0.00 1.86; P2 0.06 2.34 1.85; Ir(s) 0.05 -1.28 0.02; Ir(s) -1.37 1.18 0.23; Ir(s) 1.45 1.16 0.22; Ir(s) 0.03 3.64 0.03"}, "run_times": ["a search for a fragment's poses with the learned potential PET-MAD (98 atoms): 322 s on 16 vCPUs (Intel Xeon).", "relaxations with a learned potential, and not DFT (98 atoms): 5 s on one shared H100.", "rev-vdW-DF2 relaxation of a slab, 3 runs (96 to 98 atoms): 58 to 123 s each on 16 vCPUs (AMD EPYC, Intel Xeon).", "rev-vdW-DF2 single point on a slab, with a search for lower electronic states, 3 runs (96 to 98 atoms): 30 to 485 s each on 16 vCPUs (AMD EPYC).", "r²SCAN+rVV10 single point on a slab, with a search for lower electronic states, 2 runs (96 to 98 atoms): 206 to 312 s each on 16 vCPUs (AMD EPYC, Intel Xeon).", "optB88-vdW single point on a slab, with a search for lower electronic states, 2 runs (96 to 98 atoms): 52 to 441 s each on 16 vCPUs (AMD EPYC, Intel Xeon).", "RPBE single point on a slab, with a search for lower electronic states, 2 runs (96 to 98 atoms): 39 to 93 s each on 16 vCPUs (AMD EPYC, Intel Xeon).", "rev-vdW-DF2 force constants of an adsorbate by finite differences in the DFT code (98 atoms): 221 s on 16 vCPUs (AMD EPYC)."]}